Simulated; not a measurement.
{"formula": "Sc4Ru2PtSn", "space_group": "R-3m", "property": "Mössbauer parameters", "of": {"nucleus": "119Sn"}, "method": {"name": "r²SCAN", "program": "dft", "known_error": "In our tests its isomer shifts missed 27 measured ones by 0.12 mm/s on average, and its splittings were typically a quarter off, and too large for tin(II)."}, "notes": ["The parameters are for atoms at rest. Velocities are for the γ ray of 23.87 keV. The splitting has the sign of eQVzz, for the excited level's tabulated quadrupole moment Q of −132 mb (Stone, IAEA, INDC(NDS)-0833, 2021).", "The isomer shift is against CaSnO₃ or SnO₂, from the density at the nucleus by a straight line that is fitted to the measured shifts of 27 sites. How well it ranks similar crystals hasn't been tested.", "Spin–orbit coupling is left out, which can move the gradients at and beside Pt and Sn. In our tests it moved some heavy elements' by next to nothing, and Bi's in Bi₂Se₃ by over half."], "values": {"sites": {"Sn": {"isomer_shift_mm_per_s": 1.75, "quadrupole_splitting_mm_per_s": -0.02, "Vzz_1e21_V_per_m2": 0.184, "asymmetry": 0, "Vzz_axis": "along c (towards a neighbouring Sc)"}}}, "structure": {"cell": {"a": 4.651, "c": 22.965}, "sites": [["Sc", "6c", 0, 0, 0.1194], ["Sc", "6c", 0, 0, 0.3709], ["Ru", "6c", 0, 0, 0.2495], ["Pt", "3a", 0, 0, 0], ["Sn", "3b", 0, 0, 0.5]], "relaxed_in": "r²SCAN", "starting_structure": "a calculated one from the Alexandria database"}, "ground_state": {"method": "r²SCAN", "program": "dft", "energy_above_hull_meV_per_atom": 76, "magnetic_order": "none"}, "notes_on_the_results": {"notes": ["By Löwdin's projections, Sn's valence shell holds 1.37 s and 3.29 p electrons, of which the p orbital along the axis of Vzz holds 1.10 electrons, and the two across it 1.10 each on average. These counts move charge from anions to cations, so they compare only between sites with like neighbours, and to about 0.03 electron. In our tests an imbalance of under 0.2 electron followed the gradient poorly. In a few test crystals an s electron was worth about +3.6 mm/s of shift, and a p electron −0.4."]}, "run_times": {"this_property": ["r²SCAN single point with electric field gradients (8 atoms, 2,916 k-points): 17 s on 16 vCPUs (Intel Xeon).", "r²SCAN single point with electric field gradients (8 atoms, 1,372 k-points): 26 s on 4 vCPUs (Intel Xeon).", "r²SCAN single point (8 atoms, 784 k-points): 22 s on 4 vCPUs (Intel Xeon).", "Together these used 7.7 vCPU-minutes."]}}